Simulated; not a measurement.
{"formula": "KErO2", "space_group": "R-3m", "property": "band gap", "method": {"name": "HSE06, without phonons or spin–orbit coupling", "program": "our DFT code"}, "notes": ["Real 4f levels can lie within the gap, and absorb light below it.", "Coordinates of k are in the reciprocal axes of the conventional cell.", "The remaining notes are on the crystal's structure and ground state.", "Er is calculated as trivalent, with its 4f electrons held in the core, so their moment and levels are left out. Its PAW file is pslibrary's, regenerated with an added f projector that was set by agreement with VASP."], "caution": "The crystal's structure or ground state is in some doubt; see the notes after the results.", "structure": {"cell": {"a": 3.409, "c": 18.545}, "sites": [["K", "3a", 0, 0, 0], ["Er", "3b", 0, 0, 0.5], ["O", "6c", 0, 0, 0.2282]], "relaxed_in": "r²SCAN", "starting_structure": "a calculated one from the Materials Project"}, "values": {"band_gap_eV": 5.64, "gap_type": "indirect", "valence_top_at": "Γ", "conduction_bottom_at": "zone-boundary point k = (0, 0.5, 1)", "least_direct_gap_eV": 5.69, "least_direct_gap_at": "Γ"}, "ground_state": {"method": "r²SCAN", "program": "our DFT code", "energy_above_hull_meV_per_atom": 0, "band_gap_eV": 4.59, "magnetic_order_without_4f_moments": "none"}, "notes_on_the_results": {"notes": ["The remaining notes are on the crystal's structure and ground state.", "Learned potentials relaxed some other structures of this formula and put them higher, and DFT didn't calculate them, so one may still be lower."], "on_the_method": {"known_error": "In our tests on crystals other than halides to which it gave 4 to 6 eV, HSE06 missed 14 measured band gaps by 0.4 eV on average, nearly always too narrow, and 28 edges of absorption by as much, either way."}}, "run_times": {"this_property": ["Our DFT code, HSE06 single point with band energies (4 atoms, 100 k-points, bands at 3 k-points): 18 s on 16 vCPUs (AMD EPYC)."]}}